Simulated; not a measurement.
{"formula": "Cs2ReBr4Cl2", "space_group": "C2/m", "property": "relaxed structure and formation energy", "method": {"name": "r²SCAN+rVV10", "program": "dft"}, "notes": ["The values with spin–orbit coupling rest on a further run, with no atom moved and the spins started along c. All the others leave it out.", "The hull is built from a list of measured and predicted phases of these elements, in the same method. Most of those were relaxed by a learned potential and then loosely by DFT, which in a few left the potential's cell as it was.", "In our tests the cohesive energies of 22 transition metals missed by 0.4 eV per atom on average, and a compound carries its elements' errors in proportion.", "The formation energy is relative to bcc Cs, hcp Re, solid Br₂ and Cl₂ molecules.", "Our list of phases has no other structure of this formula, so none was compared.", "Its gap is called direct or indirect in the zone of the magnetic cell, which is twice as large as the crystal's primitive cell and folds its bands.", "Without a U, the gap in r²SCAN+rVV10 of a compound with moments on an open d shell can be several times too narrow.", "With spin–orbit coupling a gap in r²SCAN+rVV10 is usually too narrow, so it needn't be nearer the real one than the gap without.", "The magnetic orders were compared without spin–orbit coupling, which is strong on Re, and can change which is lowest.", "r²SCAN+rVV10 can choose the wrong magnetic order, or give one to a crystal that really has none."], "structure": {"cell": {"a": 12.711, "b": 7.358, "c": 6.142, "beta": 90.34}, "sites": [["Cs", "4i", 0.3311, 0, 0.7431], ["Re", "2a", 0, 0, 0], ["Br", "8j", 0.0815, 0.2437, 0.7669], ["Cl", "4i", 0.1538, 0, 0.2195]], "relaxed_in": "r²SCAN+rVV10", "before_relaxation": {"source": "a calculated one, made by putting other elements into a structure from the Materials Project or the Crystallography Open Database and relaxing it with the learned potential PET-OMat", "space_group": "C2/m", "cell": {"a": 13.099, "b": 7.649, "c": 6.753, "beta": 95.94}, "sites": [["Cs", "4i", 0.3215, 0, 0.7717], ["Re", "2a", 0, 0, 0], ["Br", "8j", 0.0685, 0.2354, 0.7835], ["Cl", "4i", 0.1595, 0, 0.2056]]}}, "values": {"formation_energy_eV_per_atom": -1.389, "energy_above_hull_meV_per_atom": 35, "cohesive_energy_eV_per_atom": 3.4, "band_gap_eV": 1.88, "gap_is_direct": false, "least_direct_gap_eV": 1.91, "density_g_per_cm3": 4.87, "volume_Å3_per_atom": 31.91, "magnetic_order": "antiferromagnetic", "kind_of_order_is_decided_in_this_method": true, "net_moment_μB_per_formula_unit": 0.0, "formation_energy_with_spin_orbit_eV_per_atom": -1.38, "band_gap_with_spin_orbit_eV": 1.65, "dimensions_of_bonding": 3, "is_polar": false, "nearest_neighbours_Å": {"Re–Cl": 2.37, "Re–Br": 2.52, "Cs–Br": 3.65}, "neighbours": {"Cs": "8 Br at 3.65 to 3.83 Å and 4 Cl (2 at 3.69, 1 at 3.70 and 1 at 3.92 Å) [CsBr₈Cl₄ anticuboctahedron]", "Re": "2 Cl at 2.37 Å and 4 Br at 2.52 Å [ReCl₂Br₄ octahedron]", "Br": "1 Re at 2.52 Å and 4 Cs at 3.65 to 3.83 Å", "Cl": "1 Re at 2.37 Å and 4 Cs (2 at 3.69, 1 at 3.70 and 1 at 3.92 Å)"}, "lowest_mixture_of_other_formulas": [{"formula": "Cs2ReBr6", "space_group": "Fm-3m", "share_of_atoms": 0.667, "formation_energy_eV_per_atom": -1.277, "structure_is_by_analogy": true}, {"formula": "Cs2ReCl6", "space_group": "Fm-3m", "share_of_atoms": 0.333, "formation_energy_eV_per_atom": -1.718, "structure_is_from": "the Materials Project"}], "energy_above_that_mixture_meV_per_atom": 35}, "notes_on_the_results": {"notes": ["DFT reaches this structure both by itself and after a learned potential has taken the relaxation's first steps. No distortion of lower symmetry was looked for, except any that an order of spins or orbitals brings, so the crystal may be unstable against one."], "on_the_method": {"known_error": "On compounds with a large volume per atom in our tests, it missed measured formation enthalpies by 0.06 eV per atom and volumes by 1.7% on average. Its competing phases and elements may have used any of our builds. Put on one zero, their energies agreed within 0.13 meV per atom in nine of ten, but about one magnetic run in fifty ended in another state."}}, "run_times": {"relaxation_and_ground_state": ["The learned potential PET-MAD, first guess at the structure, which DFT may not use (9 atoms): 12 s on 4 vCPUs (AMD EPYC).", "r²SCAN+rVV10 single point, 11 runs: from 4 s (9 atoms, 24 k-points, light settings) to 24 s (9 atoms, 50 k-points, spin-polarised, light settings) on 4 vCPUs, summing to 2.0 min.", "r²SCAN+rVV10 single point, 11 runs (spin-polarised): from 5 s (18 atoms, 16 k-points, light settings) to 46 s (18 atoms, 72 k-points) on 16 vCPUs, summing to 2.1 min.", "r²SCAN+rVV10 relaxation, 3 runs (9 atoms, spin-polarised): from 5 s (24 k-points, 2 steps) to 13 s (30 k-points, 5 steps) on 16 vCPUs, summing to 28 s.", "r²SCAN+rVV10 single point with band energies, 3 runs (18 atoms, spin-polarised): from 12 s (12 k-points, bands at 11 k-points) to 51 s (72 k-points, bands at 93 k-points) on 16 vCPUs (Intel Xeon), summing to 1.9 min.", "r²SCAN+rVV10+SOC single point with band energies, 2 runs (18 atoms, 12 k-points): 31 s (bands at 11 k-points) and 89 s (with a search for the band edges over many further k-points) on 16 vCPUs (Intel Xeon).", "Together these used 1.9 vCPU-hours."]}}